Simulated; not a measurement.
{"formula": "SrPt5", "space_group": "P6/mmm", "property": "electron–phonon coupling and superconductivity", "method": {"name": "Harmonic phonons and their coupling to the electrons by linear response in r²SCAN, without spin–orbit coupling, and then the isotropic Eliashberg equations, with an assumed μ* of 0.13, the conventional value (arXiv:cond-mat/9604124), which we take at the phonons' root mean square energy", "program": "dft", "known_error": "In our tests on 39 superconductors it gave 0.3 to 5.5 times the measured transition temperature, and typically 1.3 times, on 20 its λ was typically 1.5 times the value inferred from experiment, and a few metals that hardly superconduct, or don't, got transitions of up to 12 K."}, "notes": ["The mesh of phonons stands for a supercell 13 Å wide. The electrons' smearing of 0.4 eV, with which the phonons were calculated, can hide a weak charge-density wave. For the sums over the Fermi surface, the phonons and their coupling were interpolated onto a much denser mesh.", "Spin–orbit coupling is left out, which may matter with Pt.", "A transition temperature of zero means that none was found down to 0.1 K."], "caution": "Some of these results are doubtful; see the notes after them.", "values": {"electron_phonon_coupling_lambda": 0.33, "lambda_by_the_element_that_moves": {"Sr": 0.04, "Pt": 0.29}, "three_lowest_branches_share_of_lambda_percent": 31, "most_strongly_coupled_share_of_the_zone_that_gives_half_of_lambda_percent": 46, "superconducting_temperature_K": 0.0, "superconducting_temperature_at_other_mu_star_K": {"0.10": 0.11, "0.16": 0}, "superconducting_temperature_anisotropic_K": 0.0, "sommerfeld_coefficient_with_phonon_enhancement_mJ_per_K2_per_mol_of_formula_units": 9.5, "states_of_both_spins_at_fermi_level_per_eV_per_atom": 0.51, "plasma_energy_eV": 4.8, "root_mean_square_fermi_speed_1e6_m_per_s": 0.57, "coupling_weighted_logarithmic_mean_phonon_energy_meV": 10, "coupling_weighted_root_mean_square_phonon_energy_meV": 12, "lambda_times_mean_square_phonon_energy_meV2": 49, "phonon_energy_below_which_half_of_lambda_lies_meV": 9.9, "highest_phonon_energy_meV": 29}, "structure": {"cell": {"a": 5.447, "c": 4.362}, "sites": [["Sr", "1a", 0, 0, 0], ["Pt", "2c", "1/3", "2/3", 0], ["Pt", "3g", 0.5, 0, 0.5]], "relaxed_in": "r²SCAN", "starting_structure": "a measured one from the Crystallography Open Database"}, "ground_state": {"method": "r²SCAN", "program": "dft", "energy_above_hull_meV_per_atom": 0, "magnetic_order": "none"}, "notes_on_the_results": {"notes": ["With an eighth of the points on the mesh for the Fermi surface, λ comes out within 1%. The full mesh's density of states is within 3% of the converged one. The phonons' own mesh wasn't refined. The phonons were calculated directly at none of the wavevectors that would double the primitive cell, so an instability there could be missed."]}, "run_times": {"this_property": ["r²SCAN single point, 2 runs (6 atoms): 9 s (150 k-points) and 19 s (972 k-points) on 4 vCPUs (Intel Xeon).", "r²SCAN relaxation (6 atoms, 441 k-points, 4 steps): 16 s on 4 vCPUs (Intel Xeon).", "r²SCAN DFPT electron–phonon coupling with its ground state, Boltzmann resistivity and Eliashberg equations (6 atoms, 9×9×9 k-mesh, 3×3×3 q-mesh, 20×20×20 fine k- and q-mesh): 5.4 min on 60 vCPUs (Intel Xeon).", "Together these used 5.4 vCPU-hours."]}}